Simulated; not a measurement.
{"formula": "Ce3I2Br4", "space_group": "P3m1", "property": "a calculation that gave no result", "of": {"calculation": "an absorption spectrum", "settings": {"gap": "HSE06", "wavelength": 589, "thickness": 500}}, "method": {"name": "an absorption spectrum, for the crystal as relaxed in r²SCAN+rVV10", "program": "dft"}, "notes": ["The remaining notes are on the crystal's structure and ground state.", "r²SCAN leaves the 4f electron of trivalent Ce at the Fermi level, which can make an insulator a metal. A partly filled 4f shell has several states in r²SCAN, and a calculation can end in one that is up to 0.1 eV per atom above the lowest.", "The ground state leaves out spin–orbit coupling, which may narrow its gap.", "Beside the open 4f shell of trivalent Ce, Eu or Yb, the gap in r²SCAN+rVV10 usually opens at the 4f levels, and was 4 to 8 times too narrow in our tests on five oxides.", "r²SCAN+rVV10 can choose the wrong magnetic order, or give one to a crystal that really has none."], "caution": "The crystal's structure or ground state is in some doubt; see the notes after the results.", "structure": {"cell": {"a": 4.13, "c": 22.157}, "sites": [["Ce", "1a", 0, 0, 0], ["Ce", "1a", 0, 0, 0.3594], ["Ce", "1b", "1/3", "2/3", 0.6694], ["I", "1b", "1/3", "2/3", 0.097], ["I", "1b", "1/3", "2/3", 0.9031], ["Br", "1a", 0, 0, 0.5845], ["Br", "1a", 0, 0, 0.7544], ["Br", "1b", "1/3", "2/3", 0.2745], ["Br", "1b", "1/3", "2/3", 0.4443]], "relaxed_in": "r²SCAN+rVV10", "starting_structure": "a calculated one from the Alexandria database"}, "notes_on_the_results": {"notes": ["The electrons settled in another state when the spectrum was calculated.", "The remaining notes are on the crystal's structure and ground state.", "The magnetic order is undecided, since the states that were compared may fill their orbitals differently.", "Relaxing the crystal in its magnetic order failed or led to another order, so its structure is not its own minimum.", "A distortion to a lower symmetry strains the crystal by up to 0.7% and shifts atoms by up to 0.03 Å, which is averaged out in the structure that is given."]}, "run_times": {"this_calculation": ["r²SCAN+rVV10 single point with independent-particle optics, with its SCF unconverged, 4 runs (18 atoms, 100 k-points, spin-polarised): from 13 min to 22 min (both of those: 183 empty bands) on 16 vCPUs (Intel Xeon), summing to 72 min.", "r²SCAN+rVV10 single point with independent-particle optics (18 atoms, 100 k-points, 1 k-point for the optics, 97 empty bands, spin-polarised): 27 min on 32 vCPUs (Intel Xeon).", "Together these used 34 vCPU-hours."], "relaxation_and_ground_state": ["The learned potential PET-MAD, first guess at the structure, which DFT may not use (9 atoms): 12 s on 4 vCPUs (Intel Xeon).", "r²SCAN+rVV10 single point, 5 runs (9 atoms, spin-polarised): from 3.0 min (98 k-points, light settings) to 22 min (36 k-points) on 4 vCPUs (Intel Xeon), summing to 52 min.", "r²SCAN+rVV10 single point, 28 runs (spin-polarised): from 74 s (18 atoms, 64 k-points, light settings) to 41 min (9 atoms, 120 k-points) on 16 vCPUs, summing to 5.4 h.", "r²SCAN+rVV10 relaxation, with its SCF unconverged, 13 runs (spin-polarised): from 2.4 min (9 atoms, 36 k-points) to 20 min (18 atoms, 100 k-points) on 16 vCPUs, summing to 1.8 h.", "r²SCAN+rVV10 relaxation, 10 runs (spin-polarised): from 4.0 min (9 atoms, 98 k-points, 5 steps) to 42 min (9 atoms, 200 k-points, 10 steps) on 16 vCPUs (Intel Xeon), summing to 2.5 h.", "r²SCAN+rVV10 relaxation, 7 runs (18 atoms, spin-polarised): from 12 min (49 k-points, 4 steps) to 33 min (100 k-points, 4 steps) on 32 vCPUs, summing to 2.5 h.", "r²SCAN+rVV10 single point (9 atoms, 144 k-points, light settings): 12 s on 4 vCPUs (Intel Xeon).", "r²SCAN+rVV10 relaxation, unconverged (18 atoms, 49 k-points, spin-polarised, 30 steps): 1.9 h on 32 vCPUs (Intel Xeon).", "r²SCAN+rVV10 single point with band energies, 4 runs (18 atoms, spin-polarised): from 7.7 min (36 k-points, bands at 18 k-points) to 41 min (100 k-points, bands at 38 k-points) on 16 vCPUs, summing to 96 min.", "HSE06 single point with band energies, with its SCF unconverged, 2 runs (18 atoms, 15 k-points, bands at 7 k-points, spin-polarised): 1.7 to 3.2 min each on 32 vCPUs (Intel Xeon).", "HSE06 single point with band energies, 2 runs (18 atoms, 15 k-points, bands at 7 k-points, spin-polarised): 20 to 25 min each on 32 vCPUs (Intel Xeon).", "PBEsol+U single point, 2 runs (18 atoms, 10 k-points, spin-polarised): 2.4 to 24 min each on 4 vCPUs (Intel Xeon).", "PBEsol+U search for the lowest filling of the orbitals (18 atoms, 10 k-points, spin-polarised, light settings): 21 min on 4 vCPUs (Intel Xeon).", "r²SCAN+rVV10+SOC single point with band energies, 2 runs (18 atoms, 36 k-points): 3.0 h (bands at 18 k-points) and 4.0 h (with a search for the band edges over many further k-points) on 16 vCPUs (Intel Xeon).", "Together these used 466 vCPU-hours."]}}